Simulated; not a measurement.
{"title": "First ligand exchange, on Si(100)-(2×1), with one OH and one H on each dimer, and every OH on the same side of the row: InMe₃ binds at O–H and loses Me as CH₄", "sort": "first ligand exchange", "process": "Steps of this sort occur in a precursor's half-cycle of atomic layer deposition. These molecules and this surface are one of many combinations that were calculated for comparison, and need not be a working process.", "equation": "O–H* + InMe₃ → O–InMe₂* + CH₄", "notation": "A star marks what is bound to the surface. Me is methyl.", "surface": "Si(100)-(2×1), with one OH and one H on each dimer, and every OH on the same side of the row", "molecules": ["InMe₃, trimethylindium (TMIn)", "CH₄, methane"], "series": [{"series": "on several surfaces: InMe₃ binds at X–H and loses Me as CH₄", "what_changes": "the surface", "here": "Si(100)-(2×1), with one OH and one H on each dimer, and every OH on the same side of the row"}, {"series": "on Si(100)-(2×1), with one OH and one H on each dimer, and every OH on the same side of the row: MMe₃ binds at O–H and loses Me as CH₄", "what_changes": "the central atom M", "here": "In"}, {"series": "on Si(100)-(2×1), with one OH and one H on each dimer, and every OH on the same side of the row: InMe₃ loses one Me after another, the first as it arrives from the gas", "what_changes": "the number of ligands already lost", "here": 0}], "method": {"slab": "The slab was cut from the bulk crystal, with 7 atomic layers and an H-capped back. The lowest 2 layers and their H are held. The best arrangements from annealing with the learned potential PET-MAD-S were at most 0.01 eV lower in DFT. The cell has r²SCAN+rVV10's own lattice constants. For this record DFT relaxed all but the 32 held atoms of the slab's 84 (Si₅₆H₂₄O₄), in a periodic cell of 10.87 by 10.87 Å at 90° (1.18 nm²) that is 27.5 Å high. Any DFT that went into making the slab beforehand, as for its lattice constants, was done in our DFT code, another plane-wave PAW code.", "dft": "Plane-wave PAW DFT in VASP 6.6.1, with a cutoff of 500 eV, a 2×2 mesh of k-points shifted from Γ by 0.5 and 0.5 of a step, Gaussian smearing of 0.01 eV and a dipole correction. Each gas is one molecule in a box, at the same cutoff. The PAW datasets are VASP's C_GW_new, H_GW, In_d, O_GW_new and Si, whose projectors are applied in real space on slabs. Structures were converged on r²SCAN+rVV10's own forces, to 0.03 eV/Å unless a doubt says otherwise, by our optimiser, in which a learned potential only chooses the next point. Each energy is then a single point from a fresh start, with its total moment held at a whole number. Where a closed shell on a slab had orbitals that polarise easily, or a narrow gap, a start with opposed moments was tried too, and a triplet if that won, if the gap was narrow or, in r²SCAN+rVV10, if one atom had filled and empty levels close together. A molecule with a small gap was tried at other total moments. Other methods began from r²SCAN+rVV10's moments, and on a slab kept an open shell's total. The lowest state is given, and that search can miss a lower one. The values in HSE06-D3(BJ), rev-vdW-DF2 and RPBE are such single points on r²SCAN+rVV10's structures, and not those methods' own minima or saddles. RPBE has no dispersion term, so can put a state that dispersion binds, as it does a large adsorbed molecule, far too high. Short launches in RPBE start each run, seed its spins, and print the charges of r²SCAN+rVV10's orbitals, which they then hold still. Their energies and forces, of which VASP can warn, aren't used.", "search": "Paths were searched with the potential PET-MAD (PET-MAD-S 1.6, learned from r²SCAN without spin), with D3(BJ) added. From 4 choices of reacting atoms it relaxed 224 poses with the bonds half made, tried to climb from 32 of them to saddles, and drove the bonds from 20 other starts, and found 52 paths, repeats included. The choices were of these sorts: at an OH bonded to one Si, with that group's own hydrogen; at an OH bonded to one Si, with that group's own hydrogen, from a start that also touches an OH bonded to one Si. A second learned potential made 167 further searches for saddles and relaxed 200 poses of the adsorbed gas. The path that is given began as the second potential's proposal. 9 of the lowest paths were then tried in DFT. The record gives one that runs downhill from the gas if there is one, and otherwise the lowest, preferring those without side reactions. Each saddle has a negative curvature in DFT, and was followed down on both sides. A lower path, or another reaction altogether, may exist. Any barrier between the gas and the path's start wasn't searched for in DFT.", "clusters": "A value “on a cluster” is the slab's in HSE06-D3(BJ), plus the named method's less HSE06-D3(BJ)'s on C3H17InO2Si3, which is cut from each structure around the reacting atoms, with H on its 6 cut bonds. A gas is its own cluster. Those runs are PySCF's, all-electron and scalar-relativistic (X2C), with density fitting and no counterpoise correction. The functionals are in x2c-TZVPPall with added diffuse functions, and the VV10 and rVV10 terms are evaluated on densities that were converged without them. CCSD(T) is on restricted Hartree–Fock orbitals in x2c-TZVPPall, with a frozen core, and without the empty natural orbitals that MP2 and HSE06 hardly fill. MP2 adds those orbitals and the step to x2c-QZVPPall with diffuse functions, without extrapolating. Whatever the cluster leaves out, such as most of a molecule's binding by dispersion, stays the hybrid's. As a test of the cut, the change from r²SCAN+rVV10 to HSE06-D3(BJ) in the barrier differs by 0.05 eV between cluster and slab, or 8% of that value. In six other cases, ωB97M-V's values on a cluster lay a mean 0.07 eV (6%) from its values on the whole slab in our DFT code, mostly binding more, and 0.19 eV (25%) for one adsorption.", "zero_point_terms": "They are harmonic, from the vibrations of 16 atoms at and around the reacting bonds, with all the others held. Each is for r²SCAN+rVV10's own states, and needn't suit a method whose value is between others. DFT's are from central differences of 0.03 Å, which soften the turning of an X–H, so that a free H₂'s or HF's reads up to about 200i cm⁻¹. "}, "known_errors": ["This sort of step missed our check against measurements. Against 4 measured apparent activation energies, of silanes with silica's OH and of water with Al–CH₃, with zero-point terms added, r²SCAN+rVV10 was off by 0.27 eV on average (31% of their mean size), and too low in 2. On the same structures the error was 0.26 eV (30%) in HSE06-D3(BJ), 0.28 eV (33%) in rev-vdW-DF2, 0.48 eV (56%) in RPBE. Of 5 differences over 0.3 eV between those cases, r²SCAN+rVV10 had the right sign in 3, and was off by 0.45 eV (55%) on average. One reference was measured in supercritical CO₂, and one is our slope through two measured rates. No barrier of a metal precursor, or on a nitride, was checked. As a rough test of energies, one molecule's ligand exchanges in r²SCAN+rVV10 released this share of a whole cycle's measured heat, which includes the film's condensation: 72% for Al₂O₃. These checks, and any counts of repeated searches, are from calculations in our DFT code, another code. On our DFT code's structures for 81 cases, VASP's barriers and energies differed from that code's by a mean 0.016 eV in r²SCAN+rVV10 (1.4% of their mean size), by 0.009 eV or less in HSE06-D3(BJ) and RPBE (under 1%), and by 0.031 eV in rev-vdW-DF2 (3%). In the 38 quickest of 64 cases that were repeated whole, r²SCAN+rVV10's values differed by a median 0.013 eV (1%). But three of those searches ended with another path or site, and had values up to fourfold, or 1.5 eV, apart.", "In 97 random steps of this kind, searched with one potential, a second search with twice the tries found a path more than 0.1 eV lower, or one with no barrier, in 16, where barriers averaged 0.9 eV. Three slower ones hadn't ended, and neither search can find a mechanism that wasn't among its routes.", "In our DFT code, a finer k-mesh moved barriers and reaction energies by under 0.01 eV on average (under 1%), and by 0.17 eV at most.", "Energies are electronic ones, extrapolated to no smearing, with no zero-point, thermal or entropy terms and no spin–orbit coupling. They hold for this slab and coverage, and the slab's size wasn't varied for this case."], "reacting_bonds": {"site_and_mechanism": "at an OH bonded to one Si, with that group's own hydrogen", "bonds_to_form": ["H84–C90", "In85–O83"], "bonds_to_break": ["O83–H84", "In85–C90"]}, "outcome": "One saddle was found on the path.", "values": [{"quantity": "barrier", "definition": "The energy of the saddle less that of the adsorbed complex. The path itself starts 0.14 eV above the latter, and no barrier between those two was calculated.", "eV": {"r²SCAN+rVV10": 0.64, "CCSD(T) on a cluster": 0.8, "HSE06-D3(BJ)": 0.68, "rev-vdW-DF2": 0.58, "RPBE": 0.39, "ωB97M-V on a cluster": 0.79}, "agreement": "The slab's 3 methods with dispersion span 0.10 eV, or 16% of r²SCAN+rVV10's value.", "zero_point_term_to_add_eV": {"r²SCAN+rVV10": -0.13}}, {"quantity": "saddle's energy from the gas", "definition": "The energy of the saddle less that of the reactants apart. It's negative where the saddle lies below the gas's level.", "eV": {"r²SCAN+rVV10": -0.29, "CCSD(T) on a cluster": -0.17, "HSE06-D3(BJ)": -0.24, "rev-vdW-DF2": -0.22, "RPBE": 0.58, "ωB97M-V on a cluster": -0.18}, "agreement": "The slab's 3 methods with dispersion agree on the sign, and span 0.07 eV, or 24% of r²SCAN+rVV10's value. RPBE, without dispersion, has the opposite sign to r²SCAN+rVV10.", "zero_point_term_to_add_eV": {"r²SCAN+rVV10": -0.06}}, {"quantity": "reverse barrier", "definition": "The energy of the saddle less that of the path's end.", "eV": {"r²SCAN+rVV10": 1.68, "CCSD(T) on a cluster": 1.86, "HSE06-D3(BJ)": 1.69, "rev-vdW-DF2": 1.64, "RPBE": 1.69, "ωB97M-V on a cluster": 1.79}, "agreement": "The slab's 3 methods with dispersion span 0.05 eV, or 3% of r²SCAN+rVV10's value.", "zero_point_term_to_add_eV": {"r²SCAN+rVV10": -0.12}}, {"quantity": "largest rise", "definition": "Each method's own largest rise from one state to a later one, between the reactants and the products, among the states that it calculated. In r²SCAN+rVV10 it's from the adsorbed complex to the saddle.", "eV": {"r²SCAN+rVV10": 0.64, "CCSD(T) on a cluster": 0.8, "HSE06-D3(BJ)": 0.68, "rev-vdW-DF2": 0.58, "RPBE": 0.58, "ωB97M-V on a cluster": 0.79}, "agreement": "The slab's 3 methods with dispersion span 0.10 eV, or 16% of r²SCAN+rVV10's value.", "zero_point_term_to_add_eV": {"r²SCAN+rVV10": -0.13}}, {"quantity": "adsorption energy", "definition": "The energy of the adsorbed complex less that of the reactants apart. It's negative where the gas binds, before it reacts. Only places near the reacting sites were searched.", "eV": {"r²SCAN+rVV10": -0.93, "CCSD(T) on a cluster": -0.97, "HSE06-D3(BJ)": -0.92, "rev-vdW-DF2": -0.8, "RPBE": 0.19, "ωB97M-V on a cluster": -0.96}, "agreement": "The slab's 3 methods with dispersion agree on the sign, and span 0.13 eV, or 14% of r²SCAN+rVV10's value. RPBE, without dispersion, has the opposite sign to r²SCAN+rVV10.", "zero_point_term_to_add_eV": {"r²SCAN+rVV10": 0.07}}, {"quantity": "reaction energy", "definition": "The energy of the products apart less that of the reactants apart. It's negative where the step releases energy. The surface after was relaxed from this path's end, and may not be in its lowest form.", "eV": {"r²SCAN+rVV10": -1.8, "CCSD(T) on a cluster": -1.85, "HSE06-D3(BJ)": -1.74, "rev-vdW-DF2": -1.71, "RPBE": -1.15, "ωB97M-V on a cluster": -1.81}, "agreement": "The slab's 3 methods with dispersion agree on the sign, and span 0.09 eV, or 5% of r²SCAN+rVV10's value. RPBE, without dispersion, has the same sign as r²SCAN+rVV10.", "zero_point_term_to_add_eV": {"r²SCAN+rVV10": 0.04}}, {"quantity": "reaction energy before anything leaves", "definition": "The energy of the path's end less that of the reactants apart.", "eV": {"r²SCAN+rVV10": -1.97, "CCSD(T) on a cluster": -2.03, "HSE06-D3(BJ)": -1.93, "rev-vdW-DF2": -1.86, "RPBE": -1.11, "ωB97M-V on a cluster": -1.97}, "agreement": "The slab's 3 methods with dispersion agree on the sign, and span 0.11 eV, or 6% of r²SCAN+rVV10's value. RPBE, without dispersion, has the same sign as r²SCAN+rVV10.", "zero_point_term_to_add_eV": {"r²SCAN+rVV10": 0.06}}, {"quantity": "desorption energy of what leaves", "definition": "The energy of the products apart less that of the path's end. It includes the surface's relaxation afterwards, and no barrier to it was searched for.", "eV": {"r²SCAN+rVV10": 0.17, "CCSD(T) on a cluster": 0.17, "HSE06-D3(BJ)": 0.18, "rev-vdW-DF2": 0.16, "RPBE": -0.04, "ωB97M-V on a cluster": 0.16}, "agreement": "The slab's 3 methods with dispersion agree on the sign, and span 0.02 eV, or 12% of r²SCAN+rVV10's value. RPBE, without dispersion, has the opposite sign to r²SCAN+rVV10.", "zero_point_term_to_add_eV": {"r²SCAN+rVV10": -0.02}}], "rate_constants": {"about": "log₁₀ of rates in s⁻¹ over one saddle at one site, by harmonic transition-state theory. Each takes its method's energies, and r²SCAN+rVV10's quantum vibrations of the atoms that the zero-point terms cover, with those under 50 cm⁻¹ raised to that. The spread is that of the methods with dispersion. It isn't the whole error, since tunnelling, other paths, anharmonic motion and the other atoms' entropy are left out. None is given where a barrier is too low for the theory, or from a molecule that the method binds by under 3kT. They haven't been checked against measurements, and aren't rates of growth or etching.", "tables": [{"of": "From the gas over the saddle. It's for a free site and an ideal gas at 1 Torr, and holds while adsorbed molecules mostly desorb again. None is given where they would mostly fill the site.", "rates": [{"celsius": 100, "log10_per_second": {"r²SCAN+rVV10": null, "CCSD(T) on a cluster": 3.3, "HSE06-D3(BJ)": 4.3, "rev-vdW-DF2": 4.1, "RPBE": -6.8, "ωB97M-V on a cluster": 3.4}}, {"celsius": 200, "log10_per_second": {"r²SCAN+rVV10": 4.1, "CCSD(T) on a cluster": 2.8, "HSE06-D3(BJ)": 3.5, "rev-vdW-DF2": 3.4, "RPBE": -5.2, "ωB97M-V on a cluster": 2.9}, "spread_in_decades": 1.3}, {"celsius": 300, "log10_per_second": {"r²SCAN+rVV10": 3.5, "CCSD(T) on a cluster": 2.4, "HSE06-D3(BJ)": 3.1, "rev-vdW-DF2": 2.9, "RPBE": -4.2, "ωB97M-V on a cluster": 2.5}, "spread_in_decades": 1.1}, {"celsius": 400, "log10_per_second": {"r²SCAN+rVV10": 3.1, "CCSD(T) on a cluster": 2.2, "HSE06-D3(BJ)": 2.8, "rev-vdW-DF2": 2.6, "RPBE": -3.4, "ωB97M-V on a cluster": 2.3}, "spread_in_decades": 0.9}]}, {"of": "From the adsorbed complex over the saddle. The molecule can desorb instead, so this doesn't rank gases by how readily they react.", "rates": [{"celsius": 100, "log10_per_second": {"r²SCAN+rVV10": 6.8, "CCSD(T) on a cluster": 4.6, "HSE06-D3(BJ)": 6.2, "rev-vdW-DF2": 7.6, "RPBE": null, "ωB97M-V on a cluster": 4.7}, "spread_in_decades": 3.0}, {"celsius": 200, "log10_per_second": {"r²SCAN+rVV10": 8.3, "CCSD(T) on a cluster": 6.6, "HSE06-D3(BJ)": 7.9, "rev-vdW-DF2": 8.9, "RPBE": null, "ωB97M-V on a cluster": 6.7}, "spread_in_decades": 2.3}, {"celsius": 300, "log10_per_second": {"r²SCAN+rVV10": 9.3, "CCSD(T) on a cluster": 7.9, "HSE06-D3(BJ)": 8.9, "rev-vdW-DF2": 9.8, "RPBE": null, "ωB97M-V on a cluster": 8.0}, "spread_in_decades": 1.9}, {"celsius": 400, "log10_per_second": {"r²SCAN+rVV10": 10.0, "CCSD(T) on a cluster": 8.8, "HSE06-D3(BJ)": 9.7, "rev-vdW-DF2": 10.5, "RPBE": null, "ωB97M-V on a cluster": 8.9}, "spread_in_decades": 1.7}]}, {"of": "Backwards from the path's end over the saddle. The molecule can desorb instead, so this doesn't rank gases by how readily they react.", "rates": [{"celsius": 100, "log10_per_second": {"r²SCAN+rVV10": -9.6, "CCSD(T) on a cluster": -12.0, "HSE06-D3(BJ)": -9.7, "rev-vdW-DF2": -9.1, "RPBE": null, "ωB97M-V on a cluster": -11.2}, "spread_in_decades": 2.9}, {"celsius": 200, "log10_per_second": {"r²SCAN+rVV10": -5.2, "CCSD(T) on a cluster": -7.1, "HSE06-D3(BJ)": -5.3, "rev-vdW-DF2": -4.8, "RPBE": null, "ωB97M-V on a cluster": -6.5}, "spread_in_decades": 2.3}, {"celsius": 300, "log10_per_second": {"r²SCAN+rVV10": null, "CCSD(T) on a cluster": -3.9, "HSE06-D3(BJ)": -2.4, "rev-vdW-DF2": null, "RPBE": null, "ωB97M-V on a cluster": null}}]}]}, "notes": ["A separate search over sites and conformers found no product of this equation alone that lies more than 0.05 eV below this path's.", "HSE06-D3(BJ)'s exact exchange is on VASP's coarser grid (PRECFOCK = Fast). "], "states": {"about": "All of these are r²SCAN+rVV10's, unless a key names another method. An atom's number is its place in the cell, and a bonded neighbour is any atom within about 1.3 times the sum of the covalent radii, which at a saddle can be a mere contact. Energies count from the surface before the step, with any arriving gas far away. An imaginary wavenumber is from DFT's curvature along a direction that the optimiser's model gave, so its size is roughly a lower limit. Stiff vibrations are the harmonic ones above 1300 cm⁻¹, of the atoms around the reacting bonds alone. A slab's gap and edges are those of the whole thin slab at its k-points, surface states and underside included, so they aren't the material's own. Those points omit Γ, so they can overstate even the slab's gap, and serve only to compare states. Where a molecule has no bound empty level, its LUMO is a state of its box. The dipole is the whole cell's, and is positive where its positive end is on top. Bader's charges are left out where their basins were doubtful, and on a slab with covalent bonds between like atoms, where their signs can mislead. Hirshfeld's are on another scale, and are usually several times smaller. ", "in_order": [{"state": "the surface before the step", "is": "a minimum", "lengths_Å": {"O83–H84": 0.96}, "stiff_vibrations_per_cm": [3788], "bonded_neighbours_Å": {"O83": "H84 0.96, Si56 1.67", "H84": "O83 0.96"}, "hirshfeld_charges_e": {"O83": -0.3, "H84": 0.17}, "gap_eV": {"r²SCAN+rVV10": 1.55, "HSE06-D3(BJ)": 1.99}, "band_edges_from_the_vacuum_eV": {"r²SCAN+rVV10": {"highest_filled": -4.94, "lowest_empty": -3.39}, "HSE06-D3(BJ)": {"highest_filled": -5.25, "lowest_empty": -3.26}}, "dipole_e_Å": 0.22}, {"state": "the arriving gas", "is": "a molecule of InC₃H₉", "lengths_Å": {"In85–C90": 2.17}, "bonded_neighbours_Å": {"In85": "C86 2.17, C90 2.17, C94 2.17", "C90": "H91 1.09, H92 1.09, H93 1.09, In85 2.17"}, "hirshfeld_charges_e": {"In85": 0.57, "C90": -0.26}, "homo_lumo_gap_eV": {"r²SCAN+rVV10": 4.72, "HSE06-D3(BJ)": 5.37}}, {"state": "the adsorbed complex", "is": "a minimum off the path, the lowest that was found with the gas whole, which may lie at another site", "energy_eV": -0.93, "lengths_Å": {"In85–C90": 2.18, "In85–O83": 2.37, "In85–H84": 2.87}, "bonded_neighbours_Å": {"O83": "H84 0.98, Si56 1.69, In85 2.37", "H84": "O83 0.98", "In85": "C86 2.17, C90 2.18, C94 2.20, O83 2.37", "C90": "H91 1.09, H92 1.09, H93 1.10, In85 2.18"}, "hirshfeld_charges_e": {"O83": -0.25, "H84": 0.15, "In85": 0.48, "C90": -0.26}, "gap_eV": {"r²SCAN+rVV10": 1.56, "HSE06-D3(BJ)": 2.0}, "dipole_e_Å": 0.02}, {"state": "the path's start", "is": "a minimum", "energy_eV": -0.79, "lengths_Å": {"H84–C90": 4.08, "In85–O83": 2.42, "O83–H84": 0.98, "In85–C90": 2.19}}, {"state": "the saddle", "is": "a saddle", "energy_eV": -0.29, "lengths_Å": {"H84–C90": 1.54, "In85–O83": 2.31, "O83–H84": 1.11, "In85–C90": 2.46}, "angles_deg": {"O83–H84–C90": 166, "In85–C90–H84": 60, "H84–O83–In85": 67, "C90–In85–O83": 67}, "imaginary_wavenumber_per_cm": 670, "bonded_neighbours_Å": {"O83": "H84 1.11, Si56 1.65, In85 2.31", "H84": "O83 1.11, In85 2.14", "In85": "C86 2.14, C94 2.14, C90 2.46, H84 2.14, O83 2.31", "C90": "H93 1.10, H92 1.10, H91 1.10, In85 2.46"}, "hirshfeld_charges_e": {"O83": -0.29, "H84": 0.07, "In85": 0.55, "C90": -0.25}, "gap_eV": {"r²SCAN+rVV10": 1.54, "HSE06-D3(BJ)": 1.98}, "dipole_e_Å": 0.28}, {"state": "the path's end", "is": "a minimum", "energy_eV": -1.97, "lengths_Å": {"H84–C90": 1.09, "In85–O83": 2.1, "O83–H84": 2.37, "In85–C90": 4.0}, "bonded_neighbours_Å": {"O83": "Si56 1.61, In85 2.10", "H84": "C90 1.09", "In85": "O83 2.10, O73 2.43, C86 2.14, C94 2.14", "C90": "H91 1.09, H93 1.09, H92 1.09, H84 1.09"}, "hirshfeld_charges_e": {"O83": -0.39, "H84": 0.03, "In85": 0.57, "C90": -0.16}, "gap_eV": {"r²SCAN+rVV10": 1.5, "HSE06-D3(BJ)": 1.95}, "dipole_e_Å": 0.4, "other_bonds_since_the_reactants": "O73–In85 formed"}, {"state": "the surface after the step", "is": "a minimum", "lengths_Å": {"In85–O83": 2.1}, "bonded_neighbours_Å": {"O83": "Si56 1.61, In85 2.10", "In85": "O83 2.10, O73 2.44, C86 2.14, C94 2.14"}, "hirshfeld_charges_e": {"O83": -0.41, "In85": 0.57}, "gap_eV": {"r²SCAN+rVV10": 1.5, "HSE06-D3(BJ)": 1.95}, "band_edges_from_the_vacuum_eV": {"r²SCAN+rVV10": {"highest_filled": -4.66, "lowest_empty": -3.16}, "HSE06-D3(BJ)": {"highest_filled": -4.97, "lowest_empty": -3.02}}, "dipole_e_Å": 0.39, "other_bonds_since_the_reactants": "O73–In85 formed"}, {"state": "the leaving gas", "is": "a molecule of CH₄", "lengths_Å": {"H84–C90": 1.09}, "bonded_neighbours_Å": {"H84": "C90 1.09", "C90": "H84 1.09, H91 1.09, H93 1.09, H92 1.09"}, "hirshfeld_charges_e": {"H84": 0.04, "C90": -0.16}, "homo_lumo_gap_eV": {"r²SCAN+rVV10": 9.68, "HSE06-D3(BJ)": 10.15}}]}, "structures": {"about": "Positions in Å of the reacting groups and the atoms that hold them, with the vacuum along +z. The slab is periodic in its plane, so two bonded atoms may be printed a cell apart. The minima and saddles are r²SCAN+rVV10's.", "the path's start": "Si56 11.45 2.27 14.93; O73 13.31 5.11 16.40; O83 11.23 2.97 16.46; H84 11.71 3.82 16.52; In85 11.65 2.20 18.72; C86 10.76 3.98 19.61; H87 11.21 4.88 19.19; H88 10.92 4.00 20.69; H89 9.68 4.02 19.42; C90 10.37 0.46 18.40; H91 10.55 -0.37 19.09; H92 10.55 0.10 17.38; H93 9.33 0.80 18.52; C94 13.82 2.08 18.57; H95 14.12 2.50 17.60; H96 14.30 2.67 19.36; H97 14.19 1.06 18.61", "the saddle": "Si56 11.38 2.25 14.91; O73 13.50 5.27 16.47; O83 10.97 2.86 16.38; H84 10.58 2.36 17.29; In85 11.83 3.74 18.34; C86 10.76 5.59 18.48; H87 10.45 5.85 17.47; H88 11.37 6.39 18.89; H89 9.87 5.47 19.10; C90 10.19 1.96 18.73; H91 10.33 2.16 19.80; H92 10.45 0.90 18.61; H93 9.11 2.09 18.57; C94 13.70 2.75 18.71; H95 14.00 2.25 17.79; H96 14.48 3.45 19.00; H97 13.58 2.00 19.49", "the path's end": "Si56 11.38 2.25 15.02; O73 13.51 5.29 16.43; O83 11.04 2.77 16.51; H84 9.33 2.23 18.06; In85 12.05 3.99 17.88; C86 10.69 5.59 18.28; H87 10.34 5.97 17.32; H88 11.17 6.40 18.84; H89 9.83 5.23 18.85; C90 8.79 1.93 18.95; H91 9.02 2.62 19.76; H92 9.10 0.92 19.26; H93 7.71 1.94 18.77; C94 13.62 2.76 18.67; H95 14.08 2.22 17.84; H96 14.39 3.36 19.16; H97 13.22 2.04 19.38"}, "run_times": ["search for the step's paths with the learned potential PET-MAD and D3(BJ) (97 atoms): 1,907 s on 16 vCPUs (Intel Xeon).", "first guesses at the step's saddles with the learned potential PET-MAD and D3(BJ) (97 atoms): 336 s on 16 vCPUs (AMD EPYC).", "searches for saddles and their ends with a learned potential, and not DFT, 3 runs (97 atoms): 25 to 167 s each on one shared H100.", "relaxations with a learned potential, and not DFT, 2 runs (92 to 97 atoms): 31 s each on one shared H100.", "checks of the proposed structures with the learned potential PET-MAD and D3(BJ), 2 runs (97 atoms): 33 to 116 s each on 8 vCPUs (AMD EPYC).", "search for the lowest product with the learned potential PET-MAD and D3(BJ) (97 atoms): 223 s on 16 vCPUs (AMD EPYC).", "single points of a molecule or a capped cluster in HSE06-D3(BJ), ωB97M-V, r²SCAN+rVV10, in a triple-zeta basis, in PySCF, 7 runs (5 to 26 atoms): 10 to 340 s each on 8 vCPUs (AMD EPYC, Intel Xeon).", "CCSD(T) of a molecule or a capped cluster in a triple-zeta basis, with MP2 in a quadruple-zeta one, in PySCF, 3 runs (5 to 13 atoms): 8 to 84 s each on 8 vCPUs (AMD EPYC, Intel Xeon).", "CCSD(T) of a molecule or a capped cluster in a triple-zeta basis, with MP2 in a quadruple-zeta one, in PySCF, 4 runs (21 to 26 atoms): 1,071 to 3,008 s each on 16 vCPUs (AMD EPYC)."]}